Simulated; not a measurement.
{"formula": "KAgZnCl4", "space_group": "P2_1/m", "property": "Bader charges", "method": {"name": "r²SCAN+rVV10, with Bader's analysis of the density", "program": "our DFT code", "known_error": "In our tests on over 100 crystals, our DFT code's and VASP's mean charges of an element differed by 0.01 e in the median, and by about 0.3 e at most, in perchlorates, where our DFT code's match a calculation with all the electrons."}, "notes": ["Sites are numbered by element in the order of the structure's list, and are given only where an element's atoms differ by 0.05 e or more.", "A Bader charge is not an oxidation state: in a salt it's usually smaller, and in an alloy it also counts how the atoms share the space.", "Our own script averages the atoms' charges, and gives any maximum of the density on a bond between two like atoms of a non-metal or metalloid to those atoms.", "The remaining notes are on the crystal's structure and ground state.", "r²SCAN+rVV10 puts Cu's and Ag's filled d levels too high, so such a compound's gap is typically 1 to 2 eV too narrow, and can close."], "structure": {"cell": {"a": 6.381, "b": 6.854, "c": 8.248, "beta": 106.2}, "sites": [["K", "2e", 0.2402, 0.25, 0.0574], ["Ag", "2e", 0.2131, 0.25, 0.5516], ["Zn", "2e", 0.7746, 0.25, 0.6745], ["Cl", "2e", 0.5375, 0.25, 0.418], ["Cl", "2e", 0.6034, 0.25, 0.8784], ["Cl", "4f", 0.0182, -0.002, 0.7234]], "relaxed_in": "r²SCAN+rVV10", "starting_structure": "a calculated one from the Alexandria database"}, "values": {"mean_charges_e": {"K": 0.87, "Ag": 0.62, "Zn": 1.16, "Cl": -0.66}, "charges_of_unlike_sites_e": {"Cl1": -0.64, "Cl2": -0.7, "Cl3": -0.65}, "mean_basin_volumes_Å3": {"K": 21.2, "Ag": 20.1, "Zn": 11.6, "Cl": 30.1}}, "ground_state": {"method": "r²SCAN+rVV10", "program": "our DFT code", "energy_above_hull_meV_per_atom": 21, "magnetic_order": "none"}, "run_times": {"this_property": ["Our DFT code, r²SCAN+rVV10 single point with Bader charges (14 atoms, 120 k-points): 18 s on 16 vCPUs (Intel Xeon)."]}}